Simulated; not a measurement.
{"formula": "SrVO(PO4)", "space_group": "C2/c", "property": "orbital make-up of the electronic states", "method": {"name": "r²SCAN+U (U = 1 eV on V), with Löwdin's projections of the states", "program": "our DFT code", "known_error": "In our tests on eleven compounds of Cr to Ni, VASP's U, which acts on other orbitals than our DFT code's, gave the d states 1 to 9 points more of the valence edge, in one made the lowest empty state another band's, and moved the d states' centre up by up to 0.4 eV and the anion's p down by up to 0.6 in the five where those were compared, while another choice of orbitals often changes a share by 10 to 60% of itself."}, "notes": ["Our DFT code projects the states on free atoms' orbitals, made orthogonal by Löwdin's method, and our own script averages over energy, so counts and shares are approximate.", "A shell's centre is the mean energy of the middle 80% of its filled states, over all its element's atoms, and its marks are the means around their 10% and 90% points. Its count includes its share of the bonds, so a formally empty shell has one too.", "What a shell has below the lowest energy that is counted, as in the 2s bands of N, O and F, is left out, so its count can be short.", "Energies are from the valence-band top, and states are counted down to −12 eV. A shell may have gaps between its marks, so its centre is a mean and needn't be a level. Weight in a distant band can pull a mark far out, and the centre too.", "The U lowers the filled states of the shell that it acts on and raises the empty ones, so these figures depend on its size.", "The shares of the highest filled and the lowest empty state are means over any states that are degenerate with them. Those within 0.3 eV can differ, since a flatter band nearby can outweigh that state.", "The rest of the states lies in shells that aren't named, such as most elements' outer s, or in no orbital, as between the atoms. Most metals' empty p shells aren't projected on, so their neighbours' counts and shares take in part of that weight.", "The empty d shell of Sr is projected on for the shares, and not for the counts.", "The d shell of Sr is wide enough to take in part of the neighbours' states, so its weight in the filled states can be too high.", "The remaining notes are on the crystal's structure and ground state.", "In our tests on oxides, the gap in r²SCAN with a U missed measured ones by 0.5 eV on average, and was about as often too wide as too narrow.", "r²SCAN+U can choose the wrong magnetic order, or give one to a crystal that really has none."], "caution": "The crystal's structure or ground state is in some doubt; see the notes after the results.", "values": {"filled_shells": {"V 3d": {"electrons_per_atom": 3.2, "centre_eV": -2.96, "lower_mark_eV": -6.8, "upper_mark_eV": -0.4}, "P 3p": {"electrons_per_atom": 1.0, "centre_eV": -8.2, "lower_mark_eV": -8.7, "upper_mark_eV": -6.1}, "O 2p": {"electrons_per_atom": 5.1, "centre_eV": -5.52, "lower_mark_eV": -8.7, "upper_mark_eV": -3.5}}, "shares_within_0.3_eV_of_the_valence_band_top_percent": {"V 3d": 71, "O 2p": 26, "Sr 4d": 1, "the rest": 2}, "shares_within_0.3_eV_of_the_conduction_band_bottom_percent": {"V 3d": 75, "O 2p": 21, "Sr 4d": 1, "the rest": 2}, "shares_of_the_highest_filled_state_percent": {"V 3d": 67, "O 2p": 30, "Sr 4d": 1, "the rest": 2}, "shares_of_the_lowest_empty_state_percent": {"V 3d": 79, "O 2p": 16, "Sr 4d": 1, "the rest": 4}, "other_spins_edge_below_the_valence_band_top_eV": 3.15, "other_spins_edge_above_the_conduction_band_bottom_eV": 1.29, "top_and_bottom_have_opposite_spins": false}, "structure": {"cell": {"a": 6.713, "b": 8.987, "c": 7.021, "beta": 112.97}, "sites": [["Sr", "4e", 0, 0.3315, 0.25], ["V", "4a", 0, 0, 0], ["P", "4e", 0, 0.6834, 0.25], ["O", "4e", 0, 0.0635, 0.25], ["O", "8f", 0.0988, 0.2186, 0.6275], ["O", "8f", 0.1723, 0.4187, 0.9063]], "relaxed_in": "r²SCAN+U (U = 1 eV on V)", "starting_structure": "a calculated one from the Alexandria database"}, "ground_state": {"method": "r²SCAN+U", "program": "our DFT code", "energy_above_hull_meV_per_atom": 31, "magnetic_order": "ferromagnetic", "kind_of_order_is_decided_in_this_method": false}, "notes_on_the_results": {"notes": ["The remaining notes are on the crystal's structure and ground state.", "The magnetic order is undecided, since the lowest states are too close to rank with confidence.", "The electrons with a U may settle in several states, and this is the lowest that a search found in this cell."]}, "run_times": {"this_property": ["Our DFT code, r²SCAN+U single point with density of states, 2 runs (16 atoms, 180 k-points, 1,089-point k-mesh for the density of states, spin-polarised): 69 to 81 s each on 16 vCPUs (AMD EPYC).", "Of these, the runs added for the analysis of the shells (methods run: r²SCAN+U) used 22 vCPU-minutes.", "Of these, the runs added for the analysis of the band edges (methods run: r²SCAN+U) used 18 vCPU-minutes.", "A calculation may also rest on runs that weren't added for it."]}}